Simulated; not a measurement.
{"formula": "LaPd4CuGa2", "space_group": "R-3m", "property": "Bader charges", "method": {"name": "r²SCAN, with Bader's analysis of the density", "program": "our DFT code", "known_error": "In our tests on over 100 crystals, our DFT code's and VASP's mean charges of an element differed by 0.01 e in the median, and by about 0.3 e at most, in perchlorates, where our DFT code's match a calculation with all the electrons."}, "notes": ["Sites are numbered by element in the order of the structure's list, and are given only where an element's atoms differ by 0.05 e or more.", "A Bader charge is not an oxidation state: in a salt it's usually smaller, and in an alloy it also counts how the atoms share the space.", "Our own script averages the atoms' charges, and gives any maximum of the density on a bond between two like atoms of a non-metal or metalloid to those atoms.", "Electrons between the atoms, as in an electride, count as an atom's unless the density has a maximum there."], "structure": {"cell": {"a": 4.247, "c": 26.526}, "sites": [["La", "3a", 0, 0, 0], ["Pd", "6c", 0, 0, 0.1328], ["Pd", "6c", 0, 0, 0.4049], ["Cu", "3b", 0, 0, 0.5], ["Ga", "6c", 0, 0, 0.2333]], "relaxed_in": "r²SCAN", "starting_structure": "a calculated one from the Alexandria database"}, "values": {"mean_charges_e": {"La": 1.54, "Pd": -0.67, "Cu": 0.22, "Ga": 0.45}, "charges_of_unlike_sites_e": {"Pd1": -0.45, "Pd2": -0.88}, "mean_basin_volumes_Å3": {"La": 22.6, "Pd": 19.3, "Cu": 10.9, "Ga": 13.8}}, "ground_state": {"method": "r²SCAN", "program": "our DFT code", "energy_above_hull_meV_per_atom": 67, "magnetic_order": "none"}, "run_times": {"this_property": ["Our DFT code, r²SCAN single point with Bader charges (8 atoms, 722 k-points): 36 s on 4 vCPUs (AMD EPYC)."]}}